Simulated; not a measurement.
{"formula": "HfTi2N4", "space_group": "Cmcm", "property": "Seebeck coefficient against doping and temperature", "of": {"carriers": "holes"}, "method": {"name": "Boltzmann equation at a constant relaxation time, on r²SCAN's bands with spin–orbit coupling", "program": "The DFT code and BoltzTraP2 26.3.1", "known_error": "In our tests on six undoped semimetals at 300 K, it had the wrong sign in four, and missed the measured coefficients by 9 to 177 μV/K. In later tests with the DFT code on ScAs and WSi₂, whose bands overlap by over 1 eV, it had the right signs, and missed their small coefficients by up to 7 μV/K. Our only test on a doped crystal whose bands overlap by over 0.1 eV in r²SCAN was Cu₃SbSe₄, which is really a semiconductor, and there it missed measured coefficients by up to 340 μV/K. Our checks add no k-points between the lines that a note describes, so a value can occasionally be off by several times what they show, above all where many bands cross near an edge, as in a supercell."}, "notes": ["Each mass is that of one parabolic band with as many holes and the same conductivity or Seebeck coefficient. Those are of the holes alone, and count the undoped crystal's own among them.", "The values without an axis are for grains of all orientations side by side.", "While one sign of carrier conducts, the coefficient depends on how the relaxation time changes with energy, and not on its length. The second set of values has scattering in proportion to the density of states, which in doped crystals missed measurements by more, nearly always falling short, and sometimes had the wrong sign. Among undoped semimetals it had the measured sign in CoSi, NbP, NbAs, TaAs and ScAs, but on r²SCAN's bands not in Fe₂VAl.", "Doping only moves the Fermi level in the static crystal's bands, which is crude at 10²¹ per cm³. Phonon drag and polarons are left out, and whether the crystal can be so doped or so heated isn't calculated."], "caution": "Some of these results are doubtful; see the notes after them.", "structure": {"cell": {"a": 2.963, "b": 9.745, "c": 9.97}, "sites": [["Hf", "4c", 0, 0.1157, 0.25], ["Ti", "8f", 0, 0.3684, 0.0707], ["N", "4a", 0, 0, 0], ["N", "4c", 0, 0.4595, 0.25], ["N", "8f", 0, 0.2688, 0.6186]], "relaxed_in": "r²SCAN", "starting_structure": "a calculated one from the Alexandria database"}, "values": {"net_doping_per_cm3": [1e+18, 1e+19, 1e+20, 1e+21], "seebeck_coefficient_microvolt_per_K": {"300 K": [2, 2, 3, 16], "600 K": [2, 3, 6, 34], "900 K": [3, 3, 8, 47]}, "seebeck_coefficient_with_scattering_by_density_of_states_microvolt_per_K": {"300 K": [-8, -8, -6, 2], "600 K": [-22, -22, -19, 3], "900 K": [-30, -30, -28, -1]}, "seebeck_coefficient_by_axis_microvolt_per_K": {"a": {"300 K": [-23, -23, -22, 15], "600 K": [-41, -41, -37, 33], "900 K": [-50, -50, -44, 39]}, "b": {"300 K": [-2, -2, 0, 25], "600 K": [-1, -1, 4, 54], "900 K": [7, 8, 14, 72]}, "c": {"300 K": [21, 21, 20, 12], "600 K": [36, 36, 35, 26], "900 K": [44, 44, 44, 38]}}, "conductivity_over_relaxation_time_1e18_per_ohm_m_s": {"300 K": [29, 29, 29, 34], "600 K": [30, 30, 30, 36], "900 K": [32, 32, 32, 38]}, "conductivity_over_relaxation_time_by_axis_1e18_per_ohm_m_s": {"a": {"300 K": [27, 27, 26, 21], "600 K": [29, 29, 28, 25], "900 K": [34, 34, 32, 30]}, "b": {"300 K": [19, 19, 18, 22], "600 K": [20, 20, 20, 25], "900 K": [22, 22, 22, 28]}, "c": {"300 K": [41, 41, 43, 58], "600 K": [41, 41, 42, 58], "900 K": [41, 41, 43, 57]}}, "undoped_seebeck_coefficient_microvolt_per_K": {"300 K": 2, "600 K": 2, "900 K": 3}, "undoped_seebeck_coefficient_with_scattering_by_density_of_states_microvolt_per_K": {"300 K": -8, "600 K": -22, "900 K": -30}, "undoped_seebeck_coefficient_by_axis_microvolt_per_K": {"a": {"300 K": -23, "600 K": -41, "900 K": -50}, "b": {"300 K": -2, "600 K": -1, "900 K": 7}, "c": {"300 K": 21, "600 K": 36, "900 K": 44}}, "undoped_conductivity_over_relaxation_time_1e18_per_ohm_m_s": {"300 K": 29, "600 K": 30, "900 K": 32}, "undoped_conductivity_over_relaxation_time_by_axis_1e18_per_ohm_m_s": {"a": {"300 K": 27, "600 K": 29, "900 K": 34}, "b": {"300 K": 19, "600 K": 20, "900 K": 22}, "c": {"300 K": 41, "600 K": 41, "900 K": 41}}, "undoped_carriers_of_each_sign_per_cm3": {"300 K": 3.6e+20, "600 K": 3.9e+20, "900 K": 4.5e+20}, "fermi_level_below_the_valence_band_top_eV": {"300 K": [0.19, 0.19, 0.21, 0.35], "600 K": [0.18, 0.19, 0.2, 0.35], "900 K": [0.18, 0.18, 0.19, 0.34]}, "conductivity_mass_in_electron_masses": {"300 K": [0.87, 0.87, 0.88, 1.0], "600 K": [0.91, 0.91, 0.92, 1.0], "900 K": [0.95, 0.96, 0.96, 1.1]}, "seebeck_mass_in_electron_masses": {"300 K": [1.0, 1.0, 1.0, 1.2], "600 K": [1.0, 1.0, 1.0, 1.2], "900 K": [1.1, 1.1, 1.1, 1.3]}, "highest_power_factor_over_relaxation_time_1e10_W_per_m_K2_s": {"300 K": 0.83, "600 K": 4.2, "900 K": 8.5}, "doping_at_that_power_factor_per_cm3": {"300 K": 1e+21, "600 K": 1e+21, "900 K": 1e+21}, "seebeck_coefficient_at_that_power_factor_microvolt_per_K": {"300 K": 16, "600 K": 34, "900 K": 47}, "overlap_of_these_bands_eV": 0.44}, "ground_state": {"method": "r²SCAN", "program": "dft", "energy_above_hull_meV_per_atom": 27, "magnetic_order": "none"}, "notes_on_the_results": {"notes": ["The undoped crystal's own electrons and holes change the coefficient by 10 μV/K or more up to 10²¹ per cm³ at 300 K, up to 10²¹ at 600 K and up to 10²¹ at 900 K, and the second set's often at heavier doping and lower temperature too. Those values hang on the overlap, and on giving electrons and holes the same relaxation time. r²SCAN can close a real gap. HSE06 gives these bands no gap.", "The bands have an overlap of 0.44 eV, against an overlap of 0.44 eV without spin–orbit coupling. A narrow gap or an overlap can change much with the method, and these results with it.", "Within 0.3 eV of their top, the valence bands have maxima at Γ (one valley).", "The sums count the calculated bands' states within 1.2 eV of the band edges, with BoltzTraP2's limit on the Fermi function's argument (fd._FD_XMAX) set to 60. For the second set, our script finds the mean squared velocity at each energy in bins of 0.005 meV, on up to eight randomly shifted k-meshes.", "BoltzTraP2 interpolated the bands from 1,297 k-points that symmetry leaves distinct, and misses further points near the edges by about 1 meV. The crystal's lattice planes lie up to 10.0 Å apart, so each k-point near a band edge was put on a line of 12 across the zone, at right angles to those planes. As a check, the sums were repeated with lines of half as many, and with a Fourier series that is smoother from one line to the next, and on a coarser mesh of the interpolated bands, each time with other random shifts. That changes the given tables of Seebeck coefficients and conductivities by 2% or less, with a coefficient's size taken as at least 86 μV/K and at most 500.", "If the real crystal has a gap, even HSE06 may leave it too narrow or closed, since the structure was relaxed without one, which can move the bonds that set it.", "The undoped values hang on the overlap, and the coefficient above all on the assumption that electrons and holes have the same relaxation time. At 300, 600 and 900 K the two sets disagree even in its sign, so the bands alone don't settle it.", "The highest power factor is sought among the dopings of 10¹⁷ to 10²¹ per cm³ that give the coefficient the carriers' own sign, and leave the Fermi level within 0.5 eV of the overlap. At 300, 600 and 900 K it is still rising at one of those limits. At 300, 600 and 900 K its coefficient is under 100 μV/K in size, so the carriers' own conduction of heat would leave a poor thermoelectric.", "The remaining notes are on the crystal's structure and ground state.", "The ground state's bands, in r²SCAN, touch or overlap only slightly, and that functional can close a real gap."]}, "run_times": {"this_property": ["r²SCAN+SOC single point with band energies, 4 runs (14 atoms, 450 k-points): from 41 s (bands at 68 k-points) to 64 s (bands at 250 k-points) on 16 vCPUs (AMD EPYC), summing to 3.4 min.", "r²SCAN+SOC single point with band energies, 4 runs (14 atoms, 450 k-points, bands at 188 k-points): 51 to 99 s each on 16 vCPUs (Intel Xeon), summing to 4.5 min.", "BoltzTraP2, band interpolation and Boltzmann transport, 4 runs (14 atoms, 9 bands): from 48 s to 1.7 min (both of those: 1,297 irreducible k-points) on 4 vCPUs (AMD EPYC), summing to 5.2 min.", "BoltzTraP2, band interpolation and search for valleys (14 atoms, 9 bands, 551 irreducible k-points): 20 s on 4 vCPUs (AMD EPYC).", "Together these used 2.5 vCPU-hours."]}}